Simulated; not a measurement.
{"material": "amorphous Mo₆₁Ti₂₆Al₁₃", "nominal_atomic_percent": {"Al": 13.0, "Mo": 61.0, "Ti": 26.0}, "how_its_cells_were_made": "The learned potential PET-MAD-S 1.6 cooled 6 melts of about 100 atoms (starting temperature 2200 to 2500 K) at 25 to 230 K/ps, with its pressure corrected to DFT's, to 45% of their starting temperature, and then to 300 K in a few ps. VASP, in r²SCAN at one k-point, without spin, then relaxed each glass's atoms and volume at 0 K. So fast a quench leaves more disorder than a real glass has, and the composition may really crystallise or unmix.", "cell": "Number 1 of 6. One cell's values scatter about the glass's.", "atoms_in_the_cell": {"Al": 12, "Mo": 59, "Ti": 25}, "structure": {"method": "A learned potential's quench, relaxed in r²SCAN by VASP.", "cubic_cell_side_angstrom": 11.567, "positions_angstrom": {"Al": [[3.79, 6.42, 10.49], [2.15, 5.64, 6.21], [5.19, 0.21, 0.34], [0.27, 10.45, 11.27], [6.45, 7.61, 6.56], [9.94, 11.4, 1.34], [5.78, 0.27, 7.51], [4.75, 11.23, 2.93], [2.3, 10.04, 9.44], [11.1, 0.66, 3.61], [2.06, 2.08, 8.25], [4.64, 3.57, 3.4]], "Mo": [[2.64, 5.15, 3.59], [10.6, 2.62, 1.64], [6.87, 0.23, 4.57], [1.45, 7.35, 4.06], [8.61, 3.12, 9.56], [10.55, 1.4, 10.81], [1.86, 0.97, 10.74], [8.49, 0.27, 8.69], [4.84, 1.53, 5.08], [4.93, 6.59, 3.37], [3.07, 9.29, 3.49], [10.04, 8.74, 1.17], [0.62, 0.92, 6.01], [7.88, 1.07, 11.55], [1.01, 0.77, 1.52], [0.34, 7.77, 6.38], [7.46, 10.2, 6.49], [6.13, 7.39, 9.47], [9.37, 0.45, 5.59], [9.36, 10.25, 10.49], [3.25, 1.78, 2.14], [2.84, 10.5, 0.91], [0.46, 3.62, 6.76], [2.27, 0.23, 4.07], [5.3, 3.07, 0.62], [6.69, 4.93, 2.63], [7.35, 10.56, 1.65], [0.12, 5.84, 8.3], [11.55, 9.93, 4.8], [4.53, 10.32, 5.49], [11.49, 8.82, 8.89], [0.67, 9.47, 2.25], [9.48, 4.27, 7.35], [4.04, 0.39, 9.53], [8.69, 1.66, 2.91], [2.37, 7.52, 8.49], [3.68, 4.94, 1.19], [8.19, 8.77, 8.61], [8.85, 6.26, 1.02], [10.36, 10.26, 7.15], [9.03, 8.35, 5.56], [1.84, 9.72, 6.63], [6.59, 10.48, 9.88], [8.25, 5.82, 9.89], [0.29, 6.1, 1.75], [6.94, 5.0, 7.54], [5.33, 8.98, 1.54], [9.46, 6.87, 7.56], [3.19, 0.26, 6.95], [10.4, 7.33, 10.54], [1.36, 5.65, 11.01], [4.59, 6.15, 7.85], [5.95, 6.32, 0.51], [6.26, 1.87, 9.74], [7.59, 2.11, 7.09], [4.42, 9.04, 10.76], [10.38, 7.42, 3.47], [0.26, 0.0, 8.8], [1.43, 8.13, 11.2]], "Ti": [[3.06, 7.45, 1.51], [4.87, 2.86, 7.66], [1.28, 3.43, 0.77], [7.61, 8.35, 11.42], [7.25, 3.21, 4.77], [9.1, 10.1, 3.63], [10.36, 4.66, 11.35], [7.86, 3.74, 0.49], [0.18, 3.34, 9.58], [10.35, 1.77, 7.75], [8.06, 5.82, 5.13], [4.62, 9.36, 8.02], [5.05, 5.01, 5.56], [7.7, 7.56, 2.72], [2.45, 4.7, 8.65], [6.22, 9.11, 4.14], [5.8, 4.54, 9.92], [11.06, 5.52, 5.17], [10.05, 2.86, 4.99], [3.69, 7.72, 5.7], [6.35, 1.75, 2.37], [2.83, 2.92, 5.51], [3.46, 3.06, 10.49], [0.91, 3.11, 3.58], [9.53, 4.7, 2.93]]}}, "density": {"method": "The volume that VASP's r²SCAN gave after the learned potential's quench.", "known_error": "Against 31 measured amorphous metals it was 3% high on average, and its root-mean-square error in a change was 9%.", "g_per_cm3": 7.7}, "resistivity": {"method": "Calculated by the Kubo–Greenwood formula, in r²SCAN without spin, by our plane-wave PAW DFT code, at 500 eV on a shifted 3×3×3 mesh. The formula's delta function is broadened to a half-width of 0.1 eV at 1/e of its height. The conductivity is averaged over the axes. The structure is VASP's relaxed one, with no thermal motion, so the temperature enters only by the Fermi function. Spin–orbit coupling, localisation beyond the cell, and a real sample's impurities, voids and surfaces are left out.", "known_error": "It narrowly missed our bar on 93 measured amorphous metals with under 40% of Mn, Fe and Co. It was about 10% low on average, and the root-mean-square error of the logarithm was 26% (32% among films), against 53% for one constant. By a split made afterwards, the 71 that are based on transition metals give 21% against 28%, with 83% of clearly different pairs in the right order, where our bar is 85%. All ten that measure over 300 µΩ cm came out at 0.4 to 0.7 of that. Only one of the 93 held nitrogen, and none was a boride or phosphide of an early transition metal.", "cautions": ["Some of these results are doubtful; see the notes after them."], "at_300_k_microohm_cm": 134.0, "at_other_broadenings_microohm_cm": {"0.05 eV": 134.0, "0.2 eV": 135.0, "0.4 eV": 128.0}, "notes_on_the_results": {"cautions": ["In this cell, Bragg reflections are stronger than in most of our glasses, and such partial order can lower the resistivity.", "Among the checked alloys that were calculated at 100 to 200 µΩ cm, one constant did as well as this method (22%), so a small difference from another such alloy may not be real."]}}, "density_of_states": {"method": "Our sums over the same levels, in r²SCAN without spin, by our plane-wave PAW DFT code, each broadened by exp(−x²/s²) with s = 0.15 eV, and counting both spins.", "known_error": "It wasn't checked against measurements. A measured Sommerfeld coefficient is larger than the bare one, by the electrons' coupling to vibrations and spins.", "at_the_fermi_level_per_ev_and_atom": 0.84}, "run_times": ["r²SCAN ground state and Kubo–Greenwood sums in our DFT code (96 atoms): 274 s on 16 vCPUs (AMD EPYC)."]}